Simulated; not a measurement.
{"formula": "Hf2Si", "space_group": "I4/mcm", "property": "dilute substitutional solute", "of": {"solute": "Ga"}, "method": {"name": "r²SCAN supercell, relaxed in a fixed cell and corrected for its strain", "program": "dft", "known_error": "In pure non-magnetic metals, plain r²SCAN missed 22 measured heats of solution by 0.13 eV on average and up to 0.5, 32 changes of volume by 0.6 Å³ and up to 3.8, with transition metals' the worst, and 18 bindings with a vacancy by 0.07 eV and up to 0.2, and all three heats at saturation were 0.3 to 0.7 eV too high; no compound was checked."}, "notes": ["One atom of Ga took the place of one of Si or Hf in a supercell of 48 atoms that repeats every 10.3 Å, and the atoms were relaxed in the fixed cell. Each of two unlike sites was calculated.", "The values leave out spin–orbit coupling."], "structure": {"cell": {"a": 6.556, "c": 5.172}, "sites": [["Hf", "8h", 0.1568, 0.6568, 0], ["Si", "4a", 0, 0, 0.25]], "relaxed_in": "r²SCAN", "starting_structure": "a calculated one from the Materials Project"}, "values": {"replaces": "Si", "heat_of_solution_from_its_element_eV": -1.44, "chemical_potential_of_the_replaced_atom_for_that_heat_from_its_element_eV": -2.37, "heat_of_solution_at_saturation_eV": -0.03, "change_of_volume_Å3_per_solute_atom": 3.1}, "ground_state": {"method": "r²SCAN", "program": "dft", "energy_above_hull_meV_per_atom": 0, "magnetic_order": "none"}, "notes_on_the_results": {"notes": ["Its heat of solution on Si is −1.44 eV, counted from α-Ga (space group Cmce), so dissolving it gives off heat. That is for the growth of the host that favours the solute most, with a chemical potential, counted from the element at 0 K, of −2.37 eV for Si, in equilibrium with elemental Hf. The heat would be 1.44 eV on Hf, in the growth that favours each. So those differences needn't be site preferences. The Ga prefers the site of Si to that of Hf by 3.40 eV where the host is grown poorest in Si, and the site of Si to that of Hf by 1.84 eV where it is poorest in Hf. At saturation the heat on Si is −0.03 eV, with chemical potentials, counted from the elements at 0 K, of −1.18 eV for Ga and −2.14 eV for Si, in equilibrium with solid Hf₄GaSi from Alexandria. That heat depends on how stable solid Hf₄GaSi really is, for which only a predicted structure was used. With little or no cost even then, it may dissolve far beyond the dilute limit, or form a compound that isn't listed.", "With the Ga on Si, relaxing moves the nearest atoms: 2 Si by 0.01 Å outwards; 8 Hf by 0.02 Å outwards. The Ga stays on the site, and as nearest neighbours has 2 Si at 2.59 Å and 8 Hf at 2.81 Å. By the cell's stress and the host's bulk modulus, each atom of Ga would swell the crystal by 3.1 Å³, or 17% of a mean atom's volume. This state has no moments, and no run started with one on the solute.", "On Hf the Ga would change the volume by −3.5 Å³, and has 7 Hf at 2.80 to 3.24 Å and 4 Si at 2.87 Å.", "No site between the atoms was calculated. Each cell was relaxed again after the Ga had been pushed 0.3 Å off its place, so that no symmetry could hold it. That gained no more than 0.02 eV. A lower form may still have been missed. Zero-point motion and the entropy of vibrations are left out."]}, "run_times": {"this_property": ["Choice of a supercell: 3 s on 16 vCPUs (Intel Xeon).", "r²SCAN single point, 3 runs (6 atoms, 1,536 k-points): 17 to 24 s each on 4 vCPUs (AMD EPYC), summing to 64 s.", "r²SCAN single point, 2 runs (48 atoms, 192 k-points): 2.8 to 3.8 min each on 16 vCPUs (AMD EPYC).", "r²SCAN relaxation in a fixed cell, 6 runs (48 atoms, 3×3×3 k-mesh): from 37 s (3 steps) to 2.4 min (5 steps) on 16 vCPUs (AMD EPYC), summing to 8.7 min.", "Together these used 4.2 vCPU-hours.", "Its runs, timed or not, include those on the perfect crystal, but not any shared ones behind its elements' energies and its competing phases."]}}